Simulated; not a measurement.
{"formula": "Mg2TeS", "space_group": "P3m1", "property": "point defect", "of": {"defect": "interstitial Mg"}, "method": {"name": "HSE06 supercell at one k-point, with the atoms held where r²SCAN+rVV10 left them after a search in PBEsol, and corrected for its size", "program": "VASP 6.6.1, with our DFT code for the band gap and the permittivities, and pydefect 0.10.1 for the correction"}, "notes": ["Charges from +2 to 0 were calculated, in a supercell of 48 atoms whose images lie 11.0 Å apart. There, at one mean-value k-point, away from Γ, VASP relaxed seven defect structures with PBEsol, and then, with r²SCAN+rVV10, the best at each charge that the defect held. A relaxation stops, often at its first step in the second functional, once it is predicted to gain under 4 meV more in the first or 8 meV in the second, and that gain is counted. One that runs out of steps may have up to 50 meV left. The size correction (after Kumagai and Oba) uses a static permittivity of 7.0 to 7.7 by axis.", "Only its likeliest places were calculated, so a lower one may have been missed. Only the nearest neighbours are listed, so longer bonds may be left out.", "The remaining notes are on the crystal's structure and ground state.", "The gap in r²SCAN+rVV10 is typically 20 to 30% too narrow, by our tests.", "With spin–orbit coupling a gap in r²SCAN+rVV10 is usually too narrow, so it needn't be nearer the real one than the gap without."], "caution": "Some of these results are doubtful; see the notes after them.", "structure": {"cell": {"a": 4.275, "c": 6.96}, "sites": [["Mg", "1a", 0, 0, 0], ["Mg", "1b", "1/3", "2/3", 0.4371], ["Te", "1a", 0, 0, 0.5984], ["S", "1b", "1/3", "2/3", 0.0867]], "relaxed_in": "r²SCAN+rVV10", "starting_structure": "a calculated one from the Open Quantum Materials Database"}, "values": {"host_band_gap_eV": 2.4, "stable_charges": [2, 1, 0], "further_charges_may_be_stable": true, "transition_levels": [{"charges": "+2/+1", "above_valence_band_eV": 1.75, "below_conduction_band_eV": 0.65}, {"charges": "+1/0", "above_valence_band_eV": null, "below_conduction_band_eV": null}]}, "ground_state": {"method": "r²SCAN+rVV10", "program": "our DFT code", "energy_above_hull_meV_per_atom": 91, "magnetic_order": "none"}, "notes_on_the_results": {"notes": ["VASP then ran HSE06 on four of the defect's structures and on the perfect cell, with the atoms held. Those are the states that were stable in r²SCAN or might become so, and the hybrid hasn't tested any other charge. The valence-band top is the perfect cell's highest level, moved by r²SCAN's step from its k-point to the true top, and the gap of 2.4 eV is HSE06's by our DFT code. These values leave out spin–orbit coupling, which narrows the ground state's gap by 0.27 eV.", "A carrier that is widely spread in r²SCAN isn't shown to be localised in the hybrid. In so small a cell its exchange with itself and the size correction then make its level too deep, so that isn't settled.", "As the Fermi level rises through the gap, the defect's charge goes from +2 to +1, then 0. (+2/+1) lies 1.75 eV above the valence-band top and 0.65 eV below the conduction-band bottom. (+1/0) isn't settled, and came out 2.15 eV above the valence-band top and 0.24 eV below the conduction-band bottom. No negative state was found to be stable in the gap.", "Counting from the valence-band top, the study from r²SCAN+rVV10's energies, in the same gap, has (+2/+1) at 1.50 eV; (+1/0) not settled. That study's energy at a charge of +1 isn't plain r²SCAN's, whose self-interaction tends to spread a carrier. The trapped electron's energy is taken from its orbital, as calculated in the same structure without that carrier. Not all of that study's levels are settled.", "At a charge of +2, it has 3 Te at 2.84 to 2.86 Å, 3 S at 2.84 to 2.91 Å and 3 Mg at 3.09 Å. At a charge of +1, with one unpaired electron and 38% of the atoms' spin on one Mg, it has 3 Te at 2.78 Å, 3 Mg at 3.05 Å and 3 S at 3.32 to 3.37 Å. At a charge of 0, it has 3 Te at 2.80 Å and 5 Mg at 2.91 to 3.40 Å.", "With self-interaction taken out, the study in r²SCAN traps an electron 0.90 eV from the conduction-band bottom, at a charge of +1. Methods can differ by half an eV or more on such a carrier, even on one structure.", "No run was made at a negative charge, since the search stops where PBEsol shows no level of the defect's own for more electrons, so such a state isn't ruled out.", "The remaining notes are on the crystal's structure and ground state.", "Another structure of this formula, one from Alexandria in space group I-42d, lies 35 meV per atom below the crystal."], "on_the_method": {"known_error": "This sort of defect wasn't checked systematically, but donors' levels deeper than 0.1 eV were 0.3 eV from measured ones on average, and anion vacancies' 0.5 eV."}}, "run_times": {"this_property": ["Our DFT code, r²SCAN single point, 2 runs (4 atoms): 9 s (108 k-points) and 10 s (450 k-points) on 4 vCPUs (AMD EPYC).", "Our DFT code, r²SCAN single point with band energies, 2 runs (4 atoms, 108 k-points): 6 s (bands at 3 k-points) and 11 s (bands at 69 k-points) on 4 vCPUs (AMD EPYC).", "Our DFT code, HSE06 single point (4 atoms, 108 k-points): 23 s on 16 vCPUs (Intel Xeon).", "Our DFT code, r²SCAN single point with band energies (4 atoms, 240 k-points, bands at 4 k-points): 4 s on 4 vCPUs (Intel Xeon).", "Our DFT code, r²SCAN DFPT Γ-point phonons, permittivity and Born charges with their ground state (4 atoms, 196 k-points, further k-points of its own for the field's response): 49 s on 4 vCPUs (Intel Xeon).", "pydefect, finite-size charge corrections, 13 runs: 2 to 4 s each on 4 vCPUs (AMD EPYC), summing to 35 s.", "Its runs, timed or not, include those on the perfect crystal, and the semilocal search for the defect's structures."]}}